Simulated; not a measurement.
{"material": "amorphous Nb₀.₇Hf₀.₃O₂.₃₅ on 4H-SiC", "family": "amorphous insulators on GaN and silicon carbide", "design": {"channel": "4H-SiC", "host": "Nb", "guest": "Hf", "share": 0.3, "nitrogen": 0}, "what": "one periodic stack of amorphous Nb₀.₇Hf₀.₃O₂.₃₅ and 4H-SiC(0001), with two interfaces", "formula": "Hf8Nb20C120H24O78Si120", "method": "Quenched from the melt with the learned potential PET-MAD, and partly relaxed in r²SCAN with the channel's inner planes held. The barriers use this stack's line-up, HSE06 edges for the channel, and dielectric-dependent PBE0 edges for the vibrating glass. The channel is two mirrored halves, whose backs are capped with hydrogen and face each other across a gap.", "check_against_measurements": {"summary": "Barriers for holes were compared with 18 photoemission values from three groups, mostly of simple oxides on GaN. A change of insulator within one group's values was 0.63 eV off, against 1.03 eV for predicting no change, but among the metal oxides alone it was hardly better than predicting no change. Barriers for electrons failed the same check (1.6 eV off, no better than no change), and oxynitrides, the interface's own dipole and the other properties are unchecked.", "properties": {"barrier for holes": {"bar": "missed, with an error in a change of 0.63 eV, where 0.5 was allowed and predicting no change gives 1.03", "least_change_taken_as_resolved": "0.65 eV"}}, "failed": {"barrier for electrons": "an error in a change of 1.63 eV, against a bar of 0.50 and 1.60 for predicting no change"}}, "known_limit": "Against 12 measured cases on GaN and SiC, ten of this method's conduction edges were within about 0.8 eV, as often high as low. MgO's was about 3 eV too low, and that of an oxide of Al and Ti 1.5 eV too high. So a change in the barrier for electrons between insulators was no better than predicting none.", "caveats": ["By our own rule, a cell is partly crystallised if its cations' strongest Bragg peak is over half a perfect crystal's. Glassy ones have 0.15 to 0.4 of it, and some lie between.", "The hybrid's gaps of these glasses can miss those of real films by about 2 eV either way. Silica's is 9.9 eV against a measured 8.9 (Afanas'ev and Stesmans, 2000), and MgO's barriers on GaN are 2.3 eV for holes and 0.1 for electrons, against a measured 1.2 and 2.8 (Supardan and colleagues, 2019)."], "quench_ps": 13.8, "partly_crystallised": false, "strongest_bragg_peak_of_the_cations": 0.218, "barriers_ev": {"electrons": 0.228, "holes": 2.173}, "r2scan_gap_at_one_k_point_ev": 1.47, "largest_force_left_ev_angstrom": 0.127, "structure_from_learned_potential": {"lattice_angstrom": [[9.228, 5.328, 0.0], [-9.228, 5.328, 0.0], [0.0, 0.0, 46.39]], "sites_fractional": [["Si", 0.9976, 0.5008, 0.5914], ["Si", 0.1674, 0.8343, 0.5924], ["Si", 0.9934, 0.9952, 0.5925], ["Si", 0.1649, 0.3344, 0.5838], ["Si", 0.3327, 0.6747, 0.5928], ["Si", 0.3325, 0.1686, 0.5907], ["Si", 0.5053, 0.4998, 0.592], ["Si", 0.6637, 0.8328, 0.5899], ["Si", 0.5013, 0.0042, 0.589], ["Si", 0.6677, 0.3345, 0.5908], ["Si", 0.8308, 0.6656, 0.5914], ["Si", 0.831, 0.1661, 0.5906], ["C", 0.1657, 0.667, 0.578], ["C", 0.3321, 0.0022, 0.5773], ["C", 0.1627, 0.1649, 0.578], ["C", 0.3349, 0.5037, 0.5802], ["C", 0.498, 0.8344, 0.5769], ["C", 0.4991, 0.3326, 0.5772], ["C", 0.6653, 0.6665, 0.5767], ["C", 0.8322, 0.0003, 0.5772], ["C", 0.6674, 0.1687, 0.5766], ["C", 0.8328, 0.5012, 0.5769], ["C", 1.0, 0.8331, 0.5783], ["C", 0.9986, 0.334, 0.5767], ["Si", 0.1664, 0.6673, 0.5371], ["Si", 0.333, 0.0004, 0.5366], ["Si", 0.1654, 0.1653, 0.5361], ["Si", 0.3345, 0.5018, 0.5367], ["Si", 0.4993, 0.8335, 0.5364], ["Si", 0.5005, 0.3332, 0.5366], ["Si", 0.6668, 0.6664, 0.5365], ["Si", 0.8329, 0.9996, 0.5367], ["Si", 0.6666, 0.167, 0.5362], ["Si", 0.8333, 0.5008, 0.5366], ["Si", 0.9997, 0.8327, 0.5372], ["Si", 0.9992, 0.3334, 0.5357], ["C", 0.1667, 0.5, 0.523], ["C", 0.3333, 0.8333, 0.523], ["C", 0.1667, 1.0, 0.523], ["C", 0.3333, 0.3333, 0.523], ["C", 0.5, 0.6667, 0.523], ["C", 0.5, 0.1667, 0.523], ["C", 0.6667, 0.5, 0.523], ["C", 0.8333, 0.8333, 0.523], ["C", 0.6667, 1.0, 0.523], ["C", 0.8333, 0.3333, 0.523], ["C", 0.0, 0.6667, 0.523], ["C", 0.0, 0.1667, 0.523], ["Si", 0.1667, 0.5, 0.4822], ["Si", 0.3333, 0.8333, 0.4822], ["Si", 0.1667, 1.0, 0.4822], ["Si", 0.3333, 0.3333, 0.4822], ["Si", 0.5, 0.6667, 0.4822], ["Si", 0.5, 0.1667, 0.4822], ["Si", 0.6667, 0.5, 0.4822], ["Si", 0.8333, 0.8333, 0.4822], ["Si", 0.6667, 1.0, 0.4822], ["Si", 0.8333, 0.3333, 0.4822], ["Si", 0.0, 0.6667, 0.4822], ["Si", 0.0, 0.1667, 0.4822], ["C", 0.1667, 0.6667, 0.4686], ["C", 0.3333, 0.0, 0.4686], ["C", 0.1667, 0.1667, 0.4686], ["C", 0.3333, 0.5, 0.4686], ["C", 0.5, 0.8333, 0.4686], ["C", 0.5, 0.3333, 0.4686], ["C", 0.6667, 0.6667, 0.4686], ["C", 0.8333, 0.0, 0.4686], ["C", 0.6667, 0.1667, 0.4686], ["C", 0.8333, 0.5, 0.4686], ["C", 0.0, 0.8333, 0.4686], ["C", 0.0, 0.3333, 0.4686], ["Si", 0.1667, 0.6667, 0.4279], ["Si", 0.3333, 0.0, 0.4279], ["Si", 0.1667, 0.1667, 0.4279], ["Si", 0.3333, 0.5, 0.4279], ["Si", 0.5, 0.8333, 0.4279], ["Si", 0.5, 0.3333, 0.4279], ["Si", 0.6667, 0.6667, 0.4279], ["Si", 0.8333, 0.0, 0.4279], ["Si", 0.6667, 0.1667, 0.4279], ["Si", 0.8333, 0.5, 0.4279], ["Si", 0.0, 0.8333, 0.4279], ["Si", 0.0, 0.3333, 0.4279], ["C", 1.0, 0.5, 0.4145], ["C", 0.1667, 0.8333, 0.4145], ["C", 0.0, 0.0, 0.4145], ["C", 0.1667, 0.3333, 0.4145], ["C", 0.3333, 0.6667, 0.4145], ["C", 0.3333, 0.1667, 0.4145], ["C", 0.5, 0.5, 0.4145], ["C", 0.6667, 0.8333, 0.4145], ["C", 0.5, 1.0, 0.4145], ["C", 0.6667, 0.3333, 0.4145], ["C", 0.8333, 0.6667, 0.4145], ["C", 0.8333, 0.1667, 0.4145], ["Si", 1.0, 0.5, 0.3736], ["Si", 0.1667, 0.8333, 0.3736], ["Si", 0.0, 0.0, 0.3736], ["Si", 0.1667, 0.3333, 0.3736], ["Si", 0.3333, 0.6667, 0.3736], ["Si", 0.3333, 0.1667, 0.3736], ["Si", 0.5, 0.5, 0.3736], ["Si", 0.6667, 0.8333, 0.3736], ["Si", 0.5, 1.0, 0.3736], ["Si", 0.6667, 0.3333, 0.3736], ["Si", 0.8333, 0.6667, 0.3736], ["Si", 0.8333, 0.1667, 0.3736], ["C", 0.1667, 0.6667, 0.36], ["C", 0.3333, 0.0, 0.36], ["C", 0.1667, 0.1667, 0.36], ["C", 0.3333, 0.5, 0.36], ["C", 0.5, 0.8333, 0.36], ["C", 0.5, 0.3333, 0.36], ["C", 0.6667, 0.6667, 0.36], ["C", 0.8333, 0.0, 0.36], ["C", 0.6667, 0.1667, 0.36], ["C", 0.8333, 0.5, 0.36], ["C", 0.0, 0.8333, 0.36], ["C", 0.0, 0.3333, 0.36], ["H", 0.1667, 0.6667, 0.337], ["H", 0.3333, 0.0, 0.337], ["H", 0.1667, 0.1667, 0.337], ["H", 0.3333, 0.5, 0.337], ["H", 0.5, 0.8333, 0.337], ["H", 0.5, 0.3333, 0.337], ["H", 0.6667, 0.6667, 0.337], ["H", 0.8333, 0.0, 0.337], ["H", 0.6667, 0.1667, 0.337], ["H", 0.8333, 0.5, 0.337], ["H", 0.0, 0.8333, 0.337], ["H", 0.0, 0.3333, 0.337], ["Si", 0.005, 0.5103, 0.9994], ["Si", 0.1681, 0.8376, 0.9998], ["Si", 0.0039, 0.0035, 0.9989], ["Si", 0.1723, 0.3417, 0.9969], ["Si", 0.3358, 0.6771, 0.0003], ["Si", 0.3322, 0.1679, 0.0021], ["Si", 0.5031, 0.4929, 0.0011], ["Si", 0.6568, 0.8234, 0.9972], ["Si", 0.5029, 0.013, 0.998], ["Si", 0.6793, 0.3378, 0.0029], ["Si", 0.8305, 0.6679, 0.9993], ["Si", 0.833, 0.1642, 0.9993], ["C", 0.1689, 0.672, 0.0143], ["C", 0.3328, 0.0016, 0.0139], ["C", 0.1666, 0.1725, 0.0133], ["C", 0.3378, 0.5054, 0.0121], ["C", 0.5035, 0.8423, 0.0125], ["C", 0.5033, 0.3292, 0.0152], ["C", 0.6648, 0.6653, 0.0137], ["C", 0.8311, 0.9949, 0.0112], ["C", 0.6717, 0.1678, 0.0146], ["C", 0.8399, 0.5085, 0.0144], ["C", 0.9998, 0.8351, 0.0127], ["C", 0.0015, 0.3369, 0.0111], ["Si", 0.1669, 0.6677, 0.0544], ["Si", 0.3334, 0.9998, 0.0543], ["Si", 0.1662, 0.168, 0.054], ["Si", 0.3339, 0.5008, 0.0535], ["Si", 0.5013, 0.8355, 0.0535], ["Si", 0.5004, 0.3324, 0.0551], ["Si", 0.6664, 0.6669, 0.0541], ["Si", 0.8323, 0.9983, 0.0532], ["Si", 0.6673, 0.166, 0.0545], ["Si", 0.835, 0.5021, 0.0546], ["Si", 0.9998, 0.8335, 0.0538], ["Si", 0.0003, 0.334, 0.0532], ["C", 0.1667, 0.5, 0.0677], ["C", 0.3333, 0.8333, 0.0677], ["C", 0.1667, 1.0, 0.0677], ["C", 0.3333, 0.3333, 0.0677], ["C", 0.5, 0.6667, 0.0677], ["C", 0.5, 0.1667, 0.0677], ["C", 0.6667, 0.5, 0.0677], ["C", 0.8333, 0.8333, 0.0677], ["C", 0.6667, 1.0, 0.0677], ["C", 0.8333, 0.3333, 0.0677], ["C", 0.0, 0.6667, 0.0677], ["C", 0.0, 0.1667, 0.0677], ["Si", 0.1667, 0.5, 0.1086], ["Si", 0.3333, 0.8333, 0.1086], ["Si", 0.1667, 1.0, 0.1086], ["Si", 0.3333, 0.3333, 0.1086], ["Si", 0.5, 0.6667, 0.1086], ["Si", 0.5, 0.1667, 0.1086], ["Si", 0.6667, 0.5, 0.1086], ["Si", 0.8333, 0.8333, 0.1086], ["Si", 0.6667, 1.0, 0.1086], ["Si", 0.8333, 0.3333, 0.1086], ["Si", 0.0, 0.6667, 0.1086], ["Si", 0.0, 0.1667, 0.1086], ["C", 0.1667, 0.6667, 0.1221], ["C", 0.3333, 0.0, 0.1221], ["C", 0.1667, 0.1667, 0.1221], ["C", 0.3333, 0.5, 0.1221], ["C", 0.5, 0.8333, 0.1221], ["C", 0.5, 0.3333, 0.1221], ["C", 0.6667, 0.6667, 0.1221], ["C", 0.8333, 0.0, 0.1221], ["C", 0.6667, 0.1667, 0.1221], ["C", 0.8333, 0.5, 0.1221], ["C", 0.0, 0.8333, 0.1221], ["C", 0.0, 0.3333, 0.1221], ["Si", 0.1667, 0.6667, 0.1628], ["Si", 0.3333, 0.0, 0.1628], ["Si", 0.1667, 0.1667, 0.1628], ["Si", 0.3333, 0.5, 0.1628], ["Si", 0.5, 0.8333, 0.1628], ["Si", 0.5, 0.3333, 0.1628], ["Si", 0.6667, 0.6667, 0.1628], ["Si", 0.8333, 0.0, 0.1628], ["Si", 0.6667, 0.1667, 0.1628], ["Si", 0.8333, 0.5, 0.1628], ["Si", 0.0, 0.8333, 0.1628], ["Si", 0.0, 0.3333, 0.1628], ["C", 1.0, 0.5, 0.1763], ["C", 0.1667, 0.8333, 0.1763], ["C", 0.0, 0.0, 0.1763], ["C", 0.1667, 0.3333, 0.1763], ["C", 0.3333, 0.6667, 0.1763], ["C", 0.3333, 0.1667, 0.1763], ["C", 0.5, 0.5, 0.1763], ["C", 0.6667, 0.8333, 0.1763], ["C", 0.5, 1.0, 0.1763], ["C", 0.6667, 0.3333, 0.1763], ["C", 0.8333, 0.6667, 0.1763], ["C", 0.8333, 0.1667, 0.1763], ["Si", 1.0, 0.5, 0.2171], ["Si", 0.1667, 0.8333, 0.2171], ["Si", 0.0, 0.0, 0.2171], ["Si", 0.1667, 0.3333, 0.2171], ["Si", 0.3333, 0.6667, 0.2171], ["Si", 0.3333, 0.1667, 0.2171], ["Si", 0.5, 0.5, 0.2171], ["Si", 0.6667, 0.8333, 0.2171], ["Si", 0.5, 1.0, 0.2171], ["Si", 0.6667, 0.3333, 0.2171], ["Si", 0.8333, 0.6667, 0.2171], ["Si", 0.8333, 0.1667, 0.2171], ["C", 0.1667, 0.6667, 0.2307], ["C", 0.3333, 0.0, 0.2307], ["C", 0.1667, 0.1667, 0.2307], ["C", 0.3333, 0.5, 0.2307], ["C", 0.5, 0.8333, 0.2307], ["C", 0.5, 0.3333, 0.2307], ["C", 0.6667, 0.6667, 0.2307], ["C", 0.8333, 0.0, 0.2307], ["C", 0.6667, 0.1667, 0.2307], ["C", 0.8333, 0.5, 0.2307], ["C", 0.0, 0.8333, 0.2307], ["C", 0.0, 0.3333, 0.2307], ["H", 0.1667, 0.6667, 0.2538], ["H", 0.3333, 0.0, 0.2538], ["H", 0.1667, 0.1667, 0.2538], ["H", 0.3333, 0.5, 0.2538], ["H", 0.5, 0.8333, 0.2538], ["H", 0.5, 0.3333, 0.2538], ["H", 0.6667, 0.6667, 0.2538], ["H", 0.8333, 0.0, 0.2538], ["H", 0.6667, 0.1667, 0.2538], ["H", 0.8333, 0.5, 0.2538], ["H", 0.0, 0.8333, 0.2538], ["H", 0.0, 0.3333, 0.2538], ["O", 0.171, 0.196, 0.9149], ["O", 0.5094, 0.1447, 0.8053], ["O", 0.7786, 0.9419, 0.6834], ["O", 0.9705, 0.6126, 0.9106], ["O", 0.3021, 0.176, 0.8298], ["O", 0.3096, 0.6994, 0.8474], ["O", 0.707, 0.3443, 0.9686], ["O", 0.4798, 0.8829, 0.6816], ["O", 0.1606, 0.1828, 0.6845], ["O", 0.4809, 0.4485, 0.8603], ["O", 0.0757, 0.8856, 0.9128], ["Nb", 0.6591, 0.1152, 0.8266], ["O", 0.0362, 0.5697, 0.8179], ["O", 0.8549, 0.0542, 0.8948], ["O", 0.3153, 0.1741, 0.6258], ["Nb", 0.5368, 0.0535, 0.7661], ["Nb", 0.2039, 0.3964, 0.9183], ["O", 0.6238, 0.4411, 0.9189], ["Nb", 0.124, 0.6893, 0.9348], ["O", 0.0995, 0.8076, 0.86], ["O", 0.0287, 0.0152, 0.9638], ["Hf", 0.913, 0.7295, 0.8837], ["O", 0.3271, 0.8402, 0.9134], ["O", 0.7848, 0.3015, 0.8333], ["O", 0.7725, 0.0008, 0.8321], ["Nb", 0.3965, 0.5721, 0.8487], ["O", 0.3314, 0.709, 0.9661], ["Nb", 0.8689, 0.3121, 0.7588], ["O", 0.6121, 0.9449, 0.9149], ["Hf", 0.8053, 0.841, 0.6518], ["Nb", 0.3697, 0.8738, 0.6506], ["O", 0.0701, 0.0146, 0.7944], ["Nb", 0.2403, 0.3968, 0.777], ["O", 0.204, 0.3569, 0.7328], ["O", 0.676, 0.3401, 0.6257], ["Nb", 0.1755, 0.7434, 0.8323], ["O", 0.1656, 0.847, 0.964], ["Nb", 0.6471, 0.6038, 0.9366], ["Nb", 0.4922, 0.3047, 0.8409], ["O", 0.4874, 0.3289, 0.6758], ["Nb", 0.8284, 0.5221, 0.8178], ["O", 0.344, 0.7065, 0.6278], ["O", 0.6653, 0.2058, 0.9158], ["Hf", 0.4866, 0.0293, 0.8967], ["O", 0.5186, 0.4581, 0.9673], ["O", 0.5078, 0.0531, 0.9641], ["Nb", 0.3091, 0.1707, 0.6666], ["Hf", 0.5318, 0.2599, 0.945], ["O", 0.4427, 0.5582, 0.9256], ["O", 0.52, 0.4918, 0.6264], ["Nb", 0.0508, 0.2693, 0.7085], ["O", 0.6622, 0.8319, 0.6248], ["O", 0.7543, 0.7452, 0.9075], ["O", 0.0245, 0.3419, 0.672], ["O", 0.5015, 0.0071, 0.6248], ["O", 0.5483, 0.9033, 0.7438], ["O", 0.7508, 0.8442, 0.7772], ["Nb", 0.7079, 0.8979, 0.8726], ["O", 0.5409, 0.6841, 0.8209], ["O", 0.6214, 0.4266, 0.8124], ["O", 0.0379, 0.3289, 0.7785], ["O", 0.2515, 0.4396, 0.8799], ["O", 0.3746, 0.1159, 0.916], ["O", 0.9855, 0.4791, 0.6255], ["O", 0.8376, 0.8355, 0.8555], ["Nb", 0.8567, 0.3248, 0.6547], ["O", 0.3096, 0.0009, 0.6733], ["O", 0.2791, 0.4472, 0.8177], ["O", 0.9908, 0.3156, 0.9168], ["O", 0.8877, 0.1228, 0.7263], ["Hf", 0.4476, 0.7476, 0.9304], ["O", 0.9746, 0.3944, 0.7253], ["O", 0.5831, 0.9857, 0.8616], ["O", 0.1916, 0.8422, 0.627], ["Hf", 0.544, 0.7673, 0.781], ["O", 0.7012, 0.6517, 0.6749], ["Hf", 0.8723, 0.8935, 0.8109], ["O", 0.8263, 0.1452, 0.9636], ["O", 0.6716, 0.1816, 0.7371], ["O", 0.1863, 0.3584, 0.962], ["O", 0.72, 0.1755, 0.6782], ["O", 0.0235, 0.5476, 0.9646], ["O", 0.8076, 0.6626, 0.964], ["O", 0.8203, 0.5568, 0.8573], ["O", 0.619, 0.7792, 0.9621], ["O", 0.3085, 0.2659, 0.776], ["Nb", 0.6587, 0.4866, 0.6557], ["O", 0.3773, 0.5843, 0.766], ["O", 0.9796, 0.9813, 0.6273], ["Nb", 0.2685, 0.0804, 0.7929], ["O", 0.8794, 0.7078, 0.807], ["O", 0.5272, 0.7266, 0.8791], ["Hf", 0.6746, 0.0159, 0.7058], ["O", 0.816, 0.6636, 0.6265], ["O", 0.2356, 0.8881, 0.8047], ["Nb", 0.1735, 0.0484, 0.9347], ["O", 0.7387, 0.1424, 0.7862], ["O", 0.8379, 0.4447, 0.7765], ["O", 0.2138, 0.5836, 0.9209], ["O", 0.8335, 0.1809, 0.625], ["O", 0.5063, 0.9131, 0.7982], ["O", 0.5279, 0.1817, 0.8632], ["Nb", 0.8109, 0.1563, 0.9238], ["O", 0.3306, 0.171, 0.9665], ["O", 0.3621, 0.0531, 0.7583], ["O", 0.8073, 0.4617, 0.6713]]}, "structure_after_r2scan": {"lattice_angstrom": [[9.228, 5.328, 0.0], [-9.228, 5.328, 0.0], [0.0, 0.0, 46.39]], "sites_fractional": [["Si", 0.9973, 0.4987, 0.5915], ["Si", 0.167, 0.8322, 0.5921], ["Si", 0.9934, 0.9935, 0.5921], ["Si", 0.1644, 0.3325, 0.5841], ["Si", 0.3319, 0.6713, 0.5922], ["Si", 0.3323, 0.1669, 0.5904], ["Si", 0.5046, 0.4979, 0.5919], ["Si", 0.6637, 0.8311, 0.59], ["Si", 0.5005, 0.0018, 0.5892], ["Si", 0.6671, 0.3325, 0.5909], ["Si", 0.8307, 0.6636, 0.5913], ["Si", 0.8306, 0.1642, 0.5904], ["C", 0.1647, 0.6649, 0.5778], ["C", 0.3319, 0.0005, 0.5772], ["C", 0.1626, 0.1635, 0.5779], ["C", 0.3346, 0.5016, 0.5797], ["C", 0.4981, 0.8329, 0.5769], ["C", 0.4988, 0.3311, 0.5771], ["C", 0.6652, 0.6652, 0.5768], ["C", 0.8317, 0.9988, 0.5772], ["C", 0.6664, 0.1668, 0.5767], ["C", 0.8324, 0.4993, 0.5771], ["C", 0.9997, 0.8313, 0.5782], ["C", 0.9984, 0.3324, 0.5767], ["Si", 0.166, 0.6667, 0.5371], ["Si", 0.3332, 0.0001, 0.5366], ["Si", 0.1653, 0.1651, 0.536], ["Si", 0.3342, 0.5012, 0.5365], ["Si", 0.4994, 0.8333, 0.5365], ["Si", 0.5006, 0.3329, 0.5367], ["Si", 0.6668, 0.666, 0.5366], ["Si", 0.8328, 0.9993, 0.5367], ["Si", 0.6663, 0.1665, 0.5363], ["Si", 0.8333, 0.5005, 0.5367], ["Si", 0.9996, 0.8323, 0.5372], ["Si", 0.9992, 0.3331, 0.5358], ["C", 0.1667, 0.5, 0.523], ["C", 0.3333, 0.8333, 0.523], ["C", 0.1667, 1.0, 0.523], ["C", 0.3333, 0.3333, 0.523], ["C", 0.5, 0.6667, 0.523], ["C", 0.5, 0.1667, 0.523], ["C", 0.6667, 0.5, 0.523], ["C", 0.8333, 0.8333, 0.523], ["C", 0.6667, 1.0, 0.523], ["C", 0.8333, 0.3333, 0.523], ["C", 0.0, 0.6667, 0.523], ["C", 0.0, 0.1667, 0.523], ["Si", 0.1667, 0.5, 0.4822], ["Si", 0.3333, 0.8333, 0.4822], ["Si", 0.1667, 1.0, 0.4822], ["Si", 0.3333, 0.3333, 0.4822], ["Si", 0.5, 0.6667, 0.4822], ["Si", 0.5, 0.1667, 0.4822], ["Si", 0.6667, 0.5, 0.4822], ["Si", 0.8333, 0.8333, 0.4822], ["Si", 0.6667, 1.0, 0.4822], ["Si", 0.8333, 0.3333, 0.4822], ["Si", 0.0, 0.6667, 0.4822], ["Si", 0.0, 0.1667, 0.4822], ["C", 0.1667, 0.6667, 0.4686], ["C", 0.3333, 0.0, 0.4686], ["C", 0.1667, 0.1667, 0.4686], ["C", 0.3333, 0.5, 0.4686], ["C", 0.5, 0.8333, 0.4686], ["C", 0.5, 0.3333, 0.4686], ["C", 0.6667, 0.6667, 0.4686], ["C", 0.8333, 0.0, 0.4686], ["C", 0.6667, 0.1667, 0.4686], ["C", 0.8333, 0.5, 0.4686], ["C", 0.0, 0.8333, 0.4686], ["C", 0.0, 0.3333, 0.4686], ["Si", 0.1667, 0.6667, 0.4279], ["Si", 0.3333, 0.0, 0.4279], ["Si", 0.1667, 0.1667, 0.4279], ["Si", 0.3333, 0.5, 0.4279], ["Si", 0.5, 0.8333, 0.4279], ["Si", 0.5, 0.3333, 0.4279], ["Si", 0.6667, 0.6667, 0.4279], ["Si", 0.8333, 0.0, 0.4279], ["Si", 0.6667, 0.1667, 0.4279], ["Si", 0.8333, 0.5, 0.4279], ["Si", 0.0, 0.8333, 0.4279], ["Si", 0.0, 0.3333, 0.4279], ["C", 1.0, 0.5, 0.4145], ["C", 0.1667, 0.8333, 0.4145], ["C", 0.0, 0.0, 0.4145], ["C", 0.1667, 0.3333, 0.4145], ["C", 0.3333, 0.6667, 0.4145], ["C", 0.3333, 0.1667, 0.4145], ["C", 0.5, 0.5, 0.4145], ["C", 0.6667, 0.8333, 0.4145], ["C", 0.5, 1.0, 0.4145], ["C", 0.6667, 0.3333, 0.4145], ["C", 0.8333, 0.6667, 0.4145], ["C", 0.8333, 0.1667, 0.4145], ["Si", 1.0, 0.5, 0.3736], ["Si", 0.1667, 0.8333, 0.3736], ["Si", 0.0, 0.0, 0.3736], ["Si", 0.1667, 0.3333, 0.3736], ["Si", 0.3333, 0.6667, 0.3736], ["Si", 0.3333, 0.1667, 0.3736], ["Si", 0.5, 0.5, 0.3736], ["Si", 0.6667, 0.8333, 0.3736], ["Si", 0.5, 1.0, 0.3736], ["Si", 0.6667, 0.3333, 0.3736], ["Si", 0.8333, 0.6667, 0.3736], ["Si", 0.8333, 0.1667, 0.3736], ["C", 0.1667, 0.6667, 0.36], ["C", 0.3333, 0.0, 0.36], ["C", 0.1667, 0.1667, 0.36], ["C", 0.3333, 0.5, 0.36], ["C", 0.5, 0.8333, 0.36], ["C", 0.5, 0.3333, 0.36], ["C", 0.6667, 0.6667, 0.36], ["C", 0.8333, 0.0, 0.36], ["C", 0.6667, 0.1667, 0.36], ["C", 0.8333, 0.5, 0.36], ["C", 0.0, 0.8333, 0.36], ["C", 0.0, 0.3333, 0.36], ["H", 0.1667, 0.6667, 0.337], ["H", 0.3333, 0.0, 0.337], ["H", 0.1667, 0.1667, 0.337], ["H", 0.3333, 0.5, 0.337], ["H", 0.5, 0.8333, 0.337], ["H", 0.5, 0.3333, 0.337], ["H", 0.6667, 0.6667, 0.337], ["H", 0.8333, 0.0, 0.337], ["H", 0.6667, 0.1667, 0.337], ["H", 0.8333, 0.5, 0.337], ["H", 0.0, 0.8333, 0.337], ["H", 0.0, 0.3333, 0.337], ["Si", 0.0017, 0.5041, 0.0009], ["Si", 0.1674, 0.8346, 0.9997], ["Si", 0.0051, 0.001, 0.9987], ["Si", 0.1701, 0.3374, 0.9965], ["Si", 0.3327, 0.672, 0.0024], ["Si", 0.335, 0.1681, 0.0012], ["Si", 0.5023, 0.4975, 0.0016], ["Si", 0.6595, 0.8258, 0.9989], ["Si", 0.5026, 0.0053, 0.9992], ["Si", 0.6741, 0.3355, 0.0029], ["Si", 0.8289, 0.665, 0.9991], ["Si", 0.8324, 0.1622, 0.9993], ["C", 0.1658, 0.6691, 0.0149], ["C", 0.3333, 1.0, 0.0134], ["C", 0.168, 0.1703, 0.0126], ["C", 0.3341, 0.5018, 0.0127], ["C", 0.502, 0.838, 0.0138], ["C", 0.502, 0.3312, 0.0149], ["C", 0.6663, 0.6664, 0.0142], ["C", 0.8333, 0.9955, 0.0114], ["C", 0.6704, 0.1657, 0.0143], ["C", 0.8369, 0.5046, 0.0144], ["C", 0.9994, 0.8325, 0.0123], ["C", 0.0003, 0.3329, 0.0113], ["Si", 0.1661, 0.6675, 0.0548], ["Si", 0.3332, 0.9994, 0.0541], ["Si", 0.1667, 0.1677, 0.0537], ["Si", 0.3329, 0.4996, 0.0538], ["Si", 0.5009, 0.8348, 0.0542], ["Si", 0.5, 0.3326, 0.0549], ["Si", 0.6668, 0.6669, 0.0543], ["Si", 0.8331, 0.9986, 0.0534], ["Si", 0.6674, 0.1658, 0.0545], ["Si", 0.8342, 0.5014, 0.0546], ["Si", 0.9996, 0.8329, 0.0536], ["Si", 0.0, 0.3329, 0.0534], ["C", 0.1667, 0.5, 0.0677], ["C", 0.3333, 0.8333, 0.0677], ["C", 0.1667, 1.0, 0.0677], ["C", 0.3333, 0.3333, 0.0677], ["C", 0.5, 0.6667, 0.0677], ["C", 0.5, 0.1667, 0.0677], ["C", 0.6667, 0.5, 0.0677], ["C", 0.8333, 0.8333, 0.0677], ["C", 0.6667, 1.0, 0.0677], ["C", 0.8333, 0.3333, 0.0677], ["C", 0.0, 0.6667, 0.0677], ["C", 0.0, 0.1667, 0.0677], ["Si", 0.1667, 0.5, 0.1086], ["Si", 0.3333, 0.8333, 0.1086], ["Si", 0.1667, 1.0, 0.1086], ["Si", 0.3333, 0.3333, 0.1086], ["Si", 0.5, 0.6667, 0.1086], ["Si", 0.5, 0.1667, 0.1086], ["Si", 0.6667, 0.5, 0.1086], ["Si", 0.8333, 0.8333, 0.1086], ["Si", 0.6667, 1.0, 0.1086], ["Si", 0.8333, 0.3333, 0.1086], ["Si", 0.0, 0.6667, 0.1086], ["Si", 0.0, 0.1667, 0.1086], ["C", 0.1667, 0.6667, 0.1221], ["C", 0.3333, 0.0, 0.1221], ["C", 0.1667, 0.1667, 0.1221], ["C", 0.3333, 0.5, 0.1221], ["C", 0.5, 0.8333, 0.1221], ["C", 0.5, 0.3333, 0.1221], ["C", 0.6667, 0.6667, 0.1221], ["C", 0.8333, 0.0, 0.1221], ["C", 0.6667, 0.1667, 0.1221], ["C", 0.8333, 0.5, 0.1221], ["C", 0.0, 0.8333, 0.1221], ["C", 0.0, 0.3333, 0.1221], ["Si", 0.1667, 0.6667, 0.1628], ["Si", 0.3333, 0.0, 0.1628], ["Si", 0.1667, 0.1667, 0.1628], ["Si", 0.3333, 0.5, 0.1628], ["Si", 0.5, 0.8333, 0.1628], ["Si", 0.5, 0.3333, 0.1628], ["Si", 0.6667, 0.6667, 0.1628], ["Si", 0.8333, 0.0, 0.1628], ["Si", 0.6667, 0.1667, 0.1628], ["Si", 0.8333, 0.5, 0.1628], ["Si", 0.0, 0.8333, 0.1628], ["Si", 0.0, 0.3333, 0.1628], ["C", 1.0, 0.5, 0.1763], ["C", 0.1667, 0.8333, 0.1763], ["C", 0.0, 0.0, 0.1763], ["C", 0.1667, 0.3333, 0.1763], ["C", 0.3333, 0.6667, 0.1763], ["C", 0.3333, 0.1667, 0.1763], ["C", 0.5, 0.5, 0.1763], ["C", 0.6667, 0.8333, 0.1763], ["C", 0.5, 1.0, 0.1763], ["C", 0.6667, 0.3333, 0.1763], ["C", 0.8333, 0.6667, 0.1763], ["C", 0.8333, 0.1667, 0.1763], ["Si", 1.0, 0.5, 0.2171], ["Si", 0.1667, 0.8333, 0.2171], ["Si", 0.0, 0.0, 0.2171], ["Si", 0.1667, 0.3333, 0.2171], ["Si", 0.3333, 0.6667, 0.2171], ["Si", 0.3333, 0.1667, 0.2171], ["Si", 0.5, 0.5, 0.2171], ["Si", 0.6667, 0.8333, 0.2171], ["Si", 0.5, 1.0, 0.2171], ["Si", 0.6667, 0.3333, 0.2171], ["Si", 0.8333, 0.6667, 0.2171], ["Si", 0.8333, 0.1667, 0.2171], ["C", 0.1667, 0.6667, 0.2307], ["C", 0.3333, 0.0, 0.2307], ["C", 0.1667, 0.1667, 0.2307], ["C", 0.3333, 0.5, 0.2307], ["C", 0.5, 0.8333, 0.2307], ["C", 0.5, 0.3333, 0.2307], ["C", 0.6667, 0.6667, 0.2307], ["C", 0.8333, 0.0, 0.2307], ["C", 0.6667, 0.1667, 0.2307], ["C", 0.8333, 0.5, 0.2307], ["C", 0.0, 0.8333, 0.2307], ["C", 0.0, 0.3333, 0.2307], ["H", 0.1667, 0.6667, 0.2538], ["H", 0.3333, 0.0, 0.2538], ["H", 0.1667, 0.1667, 0.2538], ["H", 0.3333, 0.5, 0.2538], ["H", 0.5, 0.8333, 0.2538], ["H", 0.5, 0.3333, 0.2538], ["H", 0.6667, 0.6667, 0.2538], ["H", 0.8333, 0.0, 0.2538], ["H", 0.6667, 0.1667, 0.2538], ["H", 0.8333, 0.5, 0.2538], ["H", 0.0, 0.8333, 0.2538], ["H", 0.0, 0.3333, 0.2538], ["O", 0.1856, 0.1874, 0.9159], ["O", 0.4977, 0.0983, 0.8038], ["O", 0.787, 0.9419, 0.6821], ["O", 0.9832, 0.605, 0.9115], ["O", 0.2713, 0.1113, 0.8259], ["O", 0.3135, 0.6648, 0.8439], ["O", 0.6901, 0.3365, 0.9685], ["O", 0.476, 0.8699, 0.6803], ["O", 0.1484, 0.1596, 0.682], ["O", 0.4485, 0.3865, 0.8576], ["O", 0.0646, 0.8846, 0.9092], ["Nb", 0.6502, 0.0698, 0.8237], ["O", 0.0245, 0.5238, 0.8198], ["O", 0.8557, 0.0176, 0.8957], ["O", 0.3158, 0.1701, 0.6256], ["Nb", 0.5255, 0.0126, 0.7642], ["Nb", 0.1747, 0.3638, 0.9167], ["O", 0.612, 0.4073, 0.9192], ["Nb", 0.1306, 0.6671, 0.9372], ["O", 0.1131, 0.7728, 0.8597], ["O", 0.0316, 0.0063, 0.9634], ["Hf", 0.9219, 0.7084, 0.8824], ["O", 0.3259, 0.8102, 0.9142], ["O", 0.7689, 0.2539, 0.8328], ["O", 0.7652, 0.9542, 0.8285], ["Nb", 0.3951, 0.5337, 0.8461], ["O", 0.3221, 0.6964, 0.9681], ["Nb", 0.8614, 0.2745, 0.7574], ["O", 0.608, 0.9143, 0.9128], ["Hf", 0.8078, 0.8349, 0.6508], ["Nb", 0.3634, 0.8626, 0.6496], ["O", 0.0465, 0.9634, 0.7863], ["Nb", 0.2258, 0.3525, 0.7763], ["O", 0.1866, 0.312, 0.7311], ["O", 0.6738, 0.336, 0.6259], ["Nb", 0.1715, 0.7014, 0.8303], ["O", 0.1663, 0.8374, 0.963], ["Nb", 0.6477, 0.5775, 0.9352], ["Nb", 0.4613, 0.2451, 0.8374], ["O", 0.4835, 0.3245, 0.6756], ["Nb", 0.8158, 0.4773, 0.8188], ["O", 0.3408, 0.6976, 0.6273], ["O", 0.6562, 0.1678, 0.9134], ["Hf", 0.4762, 0.9887, 0.894], ["O", 0.5141, 0.4832, 0.9673], ["O", 0.5111, 0.0302, 0.9643], ["Nb", 0.3072, 0.1609, 0.666], ["Hf", 0.5308, 0.217, 0.9427], ["O", 0.4773, 0.5788, 0.9211], ["O", 0.5187, 0.4896, 0.6264], ["Nb", 0.0371, 0.2393, 0.7068], ["O", 0.6629, 0.8284, 0.625], ["O", 0.7611, 0.7184, 0.9045], ["O", 0.0207, 0.3341, 0.6719], ["O", 0.4984, 0.0008, 0.625], ["O", 0.5374, 0.8686, 0.7408], ["O", 0.7323, 0.7918, 0.7728], ["Nb", 0.7224, 0.8672, 0.8696], ["O", 0.5227, 0.6264, 0.8145], ["O", 0.6094, 0.3786, 0.8131], ["O", 0.0241, 0.2825, 0.778], ["O", 0.2467, 0.4248, 0.8801], ["O", 0.365, 0.073, 0.9156], ["O", 0.9856, 0.4769, 0.6258], ["O", 0.8582, 0.8156, 0.8522], ["Nb", 0.8559, 0.321, 0.6544], ["O", 0.311, 0.9943, 0.6734], ["O", 0.264, 0.3996, 0.8161], ["O", 0.9709, 0.2828, 0.913], ["O", 0.8751, 0.1011, 0.7271], ["Hf", 0.458, 0.7384, 0.9355], ["O", 0.9728, 0.3717, 0.7257], ["O", 0.5917, 0.9572, 0.8603], ["O", 0.1896, 0.8381, 0.6268], ["Hf", 0.5269, 0.7215, 0.7765], ["O", 0.6979, 0.6466, 0.6748], ["Hf", 0.8572, 0.8438, 0.8058], ["O", 0.8246, 0.1385, 0.963], ["O", 0.6577, 0.1506, 0.7364], ["O", 0.1742, 0.3435, 0.9613], ["O", 0.7194, 0.1682, 0.6779], ["O", 0.0166, 0.5312, 0.9658], ["O", 0.8078, 0.655, 0.9639], ["O", 0.8193, 0.5259, 0.8575], ["O", 0.6268, 0.7964, 0.964], ["O", 0.2966, 0.2225, 0.7742], ["Nb", 0.6542, 0.4808, 0.6557], ["O", 0.3519, 0.5394, 0.7636], ["O", 0.9805, 0.9789, 0.6269], ["Nb", 0.2428, 0.0272, 0.7881], ["O", 0.8631, 0.6593, 0.8053], ["O", 0.5513, 0.6902, 0.8692], ["Hf", 0.6669, 0.0001, 0.7035], ["O", 0.8172, 0.6598, 0.6265], ["O", 0.2136, 0.8396, 0.8013], ["Nb", 0.1721, 0.0271, 0.9343], ["O", 0.728, 0.0972, 0.784], ["O", 0.829, 0.4002, 0.7775], ["O", 0.2159, 0.5564, 0.9246], ["O", 0.8332, 0.1779, 0.6249], ["O", 0.4939, 0.8671, 0.7955], ["O", 0.4981, 0.1321, 0.8618], ["Nb", 0.7971, 0.1143, 0.9233], ["O", 0.3423, 0.167, 0.9653], ["O", 0.3488, 0.0071, 0.7555], ["O", 0.8039, 0.4557, 0.6715]]}, "definitions": "The barrier for holes is the channel's valence edge less the insulator's, and that for electrons is the insulator's conduction edge less the channel's. By our own rule, the glass's valence edge passes over one filled level for every 20 anions, which in oxides usually puts it 0.2 to 0.7 eV under the highest, and with nitrogen can put it further. Its conduction edge passes over up to as many empty levels that are spread over fewer than ten atoms.", "run_times": ["r²SCAN and HSE06 on the channel's crystal (8 atoms): 8 s on 16 vCPUs (Intel Xeon).", "melt, quench and vibrations of the glass with PET-MAD, 6 runs (97 atoms): 1,146 to 1,656 s each on 4 vCPUs (Intel Xeon).", "r²SCAN relaxation of the glass in the DFT code, 6 runs (97 atoms): 334 to 784 s each on 16 vCPUs (AMD EPYC).", "levels of the glass in the DFT code, once with HSE06 and twice with dielectric-dependent PBE0, 6 runs (97 atoms): 303 to 665 s each on 16 vCPUs (AMD EPYC, Intel Xeon).", "melt and quench of the insulator on the channel with PET-MAD, 10 runs (274 atoms): 1,263 to 2,039 s each on 16 vCPUs (AMD EPYC).", "r²SCAN relaxation of the stack in the DFT code, 10 runs (370 atoms): 253 to 561 s each on 16 vCPUs (AMD EPYC, Intel Xeon)."]}